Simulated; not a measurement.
{"formula": "NbO(AsO4)", "space_group": "P4/n", "property": "doping limits", "method": {"name": "r²SCAN supercells of the charged native defects, at one k-point, relaxed in VASP, given their energies by single points in our DFT code, corrected for their size, and set against HSE06's band edges", "program": "VASP 6.6.1 for the supercells' structures, with our DFT code for their energies, our DFT code for the band edges and the permittivity, and pydefect 0.10.1 for the correction", "known_error": "Where two crystals' limits differed by 0.75 eV or more, the one with the lower value had reached the higher measured carrier density in 26 of 26 p-type pairs, mostly against three oxides, and 36 of 47 n-type ones, and in wide gaps the limits can be too hopeful by 0.7 eV or more. Those tests had VASP's energies for the supercells, and not our DFT code's. The cells weren't relaxed again in our DFT code, which would usually change the energies only slightly."}, "notes": ["The limits are from vacancies of Nb, As and O; the vacancy of a whole AsO₄ ion; interstitial Nb, As and O; the antisites O on Nb, O on As, Nb on O, As on O and As on Nb. Net charges are in brackets, with any spin. With its electrons paired, each is taken at its usual charges, or, if it has none, at growing charges of both signs, up to one that is too great for it, and beyond 4 only as far as its ions' full charges lead. Unpaired electrons are tried where one of those states has a level for them. A listed state needn't be the defect's stable one anywhere in the gap, and at a high charge may include carriers that the host traps beside it. No molecular ion was calculated as an interstitial. The supercell has 84 atoms, and its images lie 10.1 Å apart. There, at one mean-value k-point, away from Γ, VASP relaxed 111 defect structures with PBEsol, and then, with r²SCAN, each defect's best at each charge that it held. A relaxation stops, often at its first step in the second functional, once it is predicted to gain under 4 meV more in the first or 8 meV in the second, and that gain is counted. One that runs out of steps may have up to 50 meV left. The size correction (after Kumagai and Oba) uses a static permittivity of 7.8 to 16.2 by axis.", "A limit is the Fermi level at which the first of these native defects costs nothing, and says nothing of whether a dopant dissolves or is shallow.", "Aligned by the mean electrostatic potential, HSE06's valence-band top lies 0.76 eV below r²SCAN's, and its conduction-band bottom 0.46 eV above r²SCAN's, whose gap is 3.61 eV with the supercell's settings. HSE06 can make a gap this wide too narrow, and both limits too hopeful. In our tests the limits were up to 0.7 eV too hopeful in main-group oxides and nitrides, and the gaps fell shortest in salts, while those of titanates and a tantalate were about right. The chemical potentials are bounded by the crystal's competing phases, calculated in our DFT code with r²SCAN at 0 K, and by O₂ at 1000 K and 1 bar, with free energies from CODATA and the NIST-JANAF tables. Any lower form of its own formula is ignored.", "The remaining notes are on the crystal's structure and ground state.", "In a wide-gap oxide of Ti, V, Nb, Ta, Mo or W, the gap in r²SCAN is typically 0 to 15% below the measured edge of absorption, by our tests."], "values": {"host_band_gap_eV": 4.83, "p_type_limit_above_valence_band_eV": 2.08, "n_type_limit_below_conduction_band_eV": 0.38, "growth_for_these_limits": "the best for each doping", "are_only_lower_bounds": true}, "structure": {"origin_choice": 2, "cell": {"a": 6.569, "c": 4.083}, "sites": [["Nb", "2c", 0.25, 0.25, 0.2932], ["As", "2a", 0.25, 0.75, 0], ["O", "2c", 0.25, 0.25, 0.7257], ["O", "8g", 0.0464, 0.6974, 0.7675]], "relaxed_in": "r²SCAN", "starting_structure": "a calculated one, made by putting other elements into a structure from the Materials Project or the Crystallography Open Database and relaxing it with the learned potential PET-OMat"}, "ground_state": {"method": "r²SCAN", "program": "our DFT code", "energy_above_hull_meV_per_atom": 0, "magnetic_order": "none"}, "notes_on_the_results": {"notes": ["The formation energies and limits are from single points in our DFT code with r²SCAN, at the same k-point, on the structures that VASP relaxed in that functional. The elements' energies are our DFT code's too, as the chemical potentials are. The structures, the spins and the orbitals that decide which states count are VASP's. So are r²SCAN's own gap and band edges above.", "p-type limit: 2.08 eV, counted from the valence-band top into the gap. With the Fermi level there, the O vacancy (2+) costs nothing. This is in the growth that favours p-type doping most, with chemical potentials, counted from the elements at 0 K, of −7.77 eV for Nb, −1.51 eV for As and −1.10 eV for O, in equilibrium with O₂ gas at 1000 K and 1 bar and solid As₂O₃ from the Materials Project.", "In that growth, with the Fermi level at the valence-band top, the formation energies, in the order in which the donors would pin it, are −4.16 eV for the O vacancy (2+), an uncertain amount for As on O (5+), an uncertain amount for As on O (7+), an uncertain amount for As on O (6+, spin 1/2), −5.95 eV for interstitial As (4+, spin 1/2), −6.92 eV for Nb on O (5+), −5.19 eV for interstitial Nb (4+, spin 1/2), −8.94 eV for Nb on O (7+), an uncertain amount for As on O (4+, spin 1/2), an uncertain amount for As on O (3+), −7.26 eV for Nb on O (6+, spin 1/2), −3.42 eV for the AsO₄ vacancy (3+), −4.37 eV for Nb on O (4+, spin 1/2), −0.99 eV for Nb on O (3+), an uncertain amount for Nb on O (2+, spin 1/2), 2.97 eV for As on O (+), 7.61 eV for O on As (2+, spin 3/2), 5.54 eV for Nb on O (+), 8.57 eV for O on As (+, spin 1) and 9.00 eV for O on Nb (+, spin 1). The energy of interstitial As (3+) isn't given, since its structure may not be the lowest. The energy of interstitial Nb (5+) isn't given, since its structure may not be the lowest. The energy of interstitial As (5+) isn't given, since its structure may not be the lowest. Where an amount is called uncertain, the potentials at the distant atoms, on which its correction for the supercell's size is aligned, disagree among themselves. Around the O vacancy (2+), its nearest Nb (at first 1.77 Å away) moves about 0.7 Å outwards.", "n-type limit: 0.38 eV, counted from the conduction-band bottom into the gap. With the Fermi level there, As on Nb (2−) costs nothing. This is in the growth that favours n-type doping most, with chemical potentials, counted from the elements at 0 K, of −6.54 eV for Nb, −0.98 eV for As and −1.45 eV for O, in equilibrium with solid Nb₉O₂₁(AsO₄) from the Materials Project and solid As₂O₃ from the Materials Project.", "In that growth, with the Fermi level at the conduction-band bottom, the formation energies, in the order in which the acceptors would pin it, are −0.77 eV for As on Nb (2−), an uncertain amount for the As vacancy (5−), an uncertain amount for the Nb vacancy (5−), an uncertain amount for the As vacancy (4−, spin 1/2), an uncertain amount for O on As (7−), an uncertain amount for O on As (5−), an uncertain amount for the Nb vacancy (4−, spin 1/2), 2.45 eV for O on Nb (5−), an uncertain amount for O on As (4−, spin 1/2), 2.59 eV for O on Nb (4−, spin 1/2), 0.67 eV for As on Nb (−, spin 1/2), 3.33 eV for As on O (3−), 3.57 eV for O on Nb (3−, spin 1), 3.59 eV for O on As (3−), 3.59 eV for As on O (2−, spin 1/2), 1.97 eV for interstitial O (−, spin 1/2), 6.02 eV for Nb on O (3−), 5.21 eV for O on As (2−, spin 1/2), 5.70 eV for O on Nb (2−, spin 1/2), 6.39 eV for Nb on O (2−, spin 1/2), 4.00 eV for As on O (−), 5.93 eV for Nb on O (−), 7.93 eV for O on As (−, spin 1) and 8.33 eV for O on Nb (−). The energy of interstitial O (2−) isn't given, since its structure may not be the lowest. Where an amount is called uncertain, the potentials at the distant atoms, on which its correction for the supercell's size is aligned, disagree among themselves. Where a defect costs more at a greater charge, by these energies it never takes that charge with the Fermi level in the gap. For a lower form of Nb on O (3−) there is only a rough estimate from PBEsol, by which it would pin the Fermi level later. As on Nb (2−) has 5 O at 1.75 to 2.14 Å, where Nb had 5 O at 1.77 to 1.99 Å.", "O on Nb (3+), O on Nb (2+), O on As (3+) and As on O (8+) are left out, since each doesn't hold that charge here, and takes electrons from the valence band or from distant atoms. As on O (2+), O on Nb (7−), O on Nb (6−) and O on As (6−) are left out, since each doesn't hold that charge here, and gives electrons to the conduction band or to distant atoms. Whether a defect holds a charge was tested only in PBEsol or r²SCAN, so a state that is left out might be held with the Fermi level between r²SCAN's band edge and HSE06's. The n-type limit lies beyond r²SCAN's own band edge, so such a state could pin the Fermi level sooner. Nb on As wasn't calculated, being neutral at the ions' usual charges. But such an added ion may take another charge, so a limit may be too hopeful."]}, "run_times": {"this_property": ["Our DFT code, r²SCAN single point, 50 runs: from 6 s (14 atoms, 48 k-points) to 1.8 min (84 atoms, 1 k-point, spin-polarised, charged cell) on 4 vCPUs, summing to 34 min.", "Our DFT code, HSE06 single point with band energies (14 atoms, 45 k-points, bands at 2 k-points): 24 s on 16 vCPUs (Intel Xeon).", "Our DFT code, r²SCAN single point with band energies (14 atoms, 128 k-points, bands at 4 k-points): 11 s on 4 vCPUs (Intel Xeon).", "Our DFT code, r²SCAN DFPT Γ-point phonons, permittivity and Born charges with their ground state (14 atoms, 48 k-points, further k-points of its own for the field's response): 87 s on 4 vCPUs (AMD EPYC).", "pydefect, finite-size charge corrections, 167 runs: 2 to 4 s each on 4 vCPUs, summing to 7.0 min.", "Its runs, timed or not, include those on the perfect crystal, and any on an element, but not those behind its hull of competing phases."]}}